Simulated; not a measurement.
{"fragment": "CH2CC", "formula": "C3H2", "face": "CoAl(110)", "about": "Part of a network of reactions for the thermal atomic layer deposition of CoAl on itself. The slab was cut from the crystal at rev-vdW-DF2's lattice (a = 2.839 Å), and is 6.2 Å thick, with its lowest 50% of atoms held and Al and Co outermost. It's the face that NiAl and RhAl have lowest in rev-vdW-DF2, and its surface energy is 5% above that of CoAl's own lowest, (210), at the middle of the film's range of chemical potentials. In rev-vdW-DF2's tests of this slab with Cl, CO and an adatom, a finer k-mesh than the energies' moved an energy of adsorption by up to 0.02 eV (0.8%), a wider cell (where the site was the same) by 0.006 eV (0.3%), and more held layers by 0.04 eV (1.9%), where the percentages are of those energies' mean size. The clean slab has no moment in rev-vdW-DF2, but r²SCAN+rVV10 has a magnetic state that is 41 meV an atom lower, which isn't used.", "method": "Plane-wave PAW DFT. rev-vdW-DF2 made the structures and vibrations, from starts that learned potentials proposed, and r²SCAN+rVV10, optB88-vdW and RPBE are single points on those structures. optB88-vdW is close kin to rev-vdW-DF2, so their agreement shows little, and RPBE has no dispersion, so it binds large fragments too weakly. A star marks what is adsorbed. Each fragment is alone in its cell on a clean face, where a film that grows is crowded and rough. Energies are electronic, with no zero-point energy unless they say so. The slab is Al32Co32, with its lowest 32 atoms held, in a cell of 0.91 nm² by 22.5 Å, with a dipole correction. Its k-mesh is 2×2 shifted for structures and 3×3 shifted for energies, which are extrapolated from a Gaussian smearing of 0.2 eV. Each energy had a search for lower electronic states. rev-vdW-DF2's also tested for a magnet, and the other methods have spin only where it found one. Free molecules and solids were relaxed in rev-vdW-DF2 too, in cells and meshes of their own, and each method has one cutoff for them and the slab. Atoms count as bonded within 1.22 times the sum of their covalent radii plus 0.1 Å, and hollows of different stacking aren't told apart. Wavenumbers are with the slab held still, so by the reduced mass the stretch of a bond to one of its atoms is too low, by up to about half where that atom is much the lighter.", "search": "The learned potential PET-MAD relaxed 112 starts, which were made by docking it at random sites. It then tried 64 changes to the lowest. Another learned potential relaxed 144 more starts. DFT relaxed 5 of the proposed structures.", "known_errors": ["Against 9 binding energies of H, O and small molecules on Ru, Rh and Ir, derived from measurements, the mean absolute error was 0.33 eV (29% of the mean size) in rev-vdW-DF2, 0.49 (43%) in r²SCAN+rVV10, 0.33 (29%) in optB88-vdW and 0.29 (25%) in RPBE. In rev-vdW-DF2, all of them were too strong. RPBE's error is mostly that of NH₃ and two alkanes, which it binds too weakly or not at all. In rev-vdW-DF2, 7 differences between them of over 0.2 eV (0.61 on average) were 25% off, and 100% had the right sign. So rev-vdW-DF2 missed our pass mark (0.2 eV and 25%, with differences under 50% off and 85% right in sign). Trends between faces are barely tested. No measured case had a halogen, a precursor or a large ligand, or was on Mo or a compound.", "A random 75 early fragments were searched again, about three times as hard and from another seed. In rev-vdW-DF2 that found a state over 0.1 eV lower (3% of a mean formation energy) in 6 of them, by at most 0.8 eV. The larger ones among them had had about 50 to 65 starts on PET-MAD, where later ones have 112."], "first_starts_that_became_something_else_on_PET-MAD": {"cyclo[CCCH2]*": 2}, "formation_energy_eV": {"reaction": "3 CH4(g) → CH2CC* + 5 H2(g)", "rev-vdW-DF2": 3.62, "r²SCAN+rVV10": 3.94, "optB88-vdW": 3.65, "RPBE": 4.43, "range": "0.81 eV, 21% of their mean size (0.32 eV without RPBE)", "signs": "agree"}, "in_rev-vdW-DF2": {"bonded": "C to 2 Al and 2 Co; C to 1 Co", "bonds_to_the_slab_Å": {"C1–Co(s)": [1.78, 1.95], "C1–Al(s)": [2.42, 2.42], "C2–Co(s)": [2.0]}, "own_bonds_Å": {"C1–C2": 1.36, "C2–C3": 1.34, "C3–H4": 1.09, "C3–H5": 1.09}, "bader_charge_e": -0.96, "bader_charges_e": {"C1": -0.8, "C2": -0.27, "C3": 0.01, "H4": 0.05, "H5": 0.04}, "work_function_eV": {"clean": 5.0, "with_it": 4.73}, "d_band_centre_of_the_bonded_atoms_when_clean_eV": -0.72, "largest_move_of_a_slab_atom_Å": 0.13, "wavenumbers_cm-1": "47 143 193 340 351 371 535 561 827 1007 1124 1412 1676 3034 3124", "poses_and_their_eV_above_it_on_the_structures_mesh": [["C to 2 Al and 2 Co; C to 1 Co", 0.0], ["C to 2 Al and 1 Co (×2); C to 1 Co", 0.16], ["C to 1 Al and 2 Co; C to 2 Al and 1 Co; C to 1 Al and 1 Co", 0.23], ["C to 1 Al and 2 Co; C to 1 Al and 1 Co; C to 1 Co", 0.24], ["C to 1 Al and 2 Co; C to 2 Al and 1 Co; C to 1 Al", 0.25]], "structure_Å": "C1 0.00 0.00 1.17; C2 -0.66 -0.95 1.89; C3 -0.97 -1.41 3.11; H4 -0.60 -0.90 4.00; H5 -1.59 -2.30 3.25; Al(s) -1.76 1.16 -0.03; Al(s) 1.68 -1.28 -0.03; Co(s) 0.71 1.01 -0.11; Co(s) -0.87 -1.22 -0.09"}, "run_times": ["a search for a fragment's poses with the learned potential PET-MAD (69 atoms): 229 s on 16 vCPUs (AMD EPYC).", "relaxations with a learned potential, and not DFT (69 atoms): 15 s on one shared H100.", "rev-vdW-DF2 relaxation of a slab, 6 runs (64 to 69 atoms): 17 to 103 s each on 16 vCPUs (AMD EPYC).", "rev-vdW-DF2 single point on a slab, with a search for lower electronic states, 3 runs (64 to 69 atoms): 11 to 651 s each on 16 vCPUs (AMD EPYC, Intel Xeon).", "r²SCAN+rVV10 single point on a slab, with a search for lower electronic states, 2 runs (64 to 69 atoms): 62 to 297 s each on 16 vCPUs (AMD EPYC, Intel Xeon).", "optB88-vdW single point on a slab, with a search for lower electronic states, 2 runs (64 to 69 atoms): 23 to 39 s each on 16 vCPUs (AMD EPYC).", "RPBE single point on a slab, with a search for lower electronic states, 2 runs (64 to 69 atoms): 15 to 29 s each on 16 vCPUs (AMD EPYC).", "rev-vdW-DF2 force constants of an adsorbate by finite differences in the DFT code (69 atoms): 522 s on 16 vCPUs (AMD EPYC)."]}